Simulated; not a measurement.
{"formula": "LiNbO2", "space_group": "R3m", "property": "doping limits", "method": {"name": "r²SCAN supercells of the charged native defects, at one k-point, relaxed in VASP, given their energies by single points in our DFT code, corrected for their size, and set against HSE06's band edges", "program": "VASP 6.6.1 for the supercells' structures, with our DFT code for their energies, our DFT code for the band edges and the permittivity, and pydefect 0.10.1 for the correction", "known_error": "Where two crystals' limits differed by 0.75 eV or more, the one with the lower value had reached the higher measured carrier density in 26 of 26 p-type pairs, mostly against three oxides, and 36 of 47 n-type ones, and in wide gaps the limits can be too hopeful by 0.7 eV or more. Those tests had VASP's energies for the supercells, and not our DFT code's. The cells weren't relaxed again in our DFT code, which would usually change the energies only slightly."}, "notes": ["The limits are from vacancies of Li, Nb and O; interstitial Li, Nb and O; the antisites Li on Nb, Li on O, Nb on Li, Nb on O, O on Li and O on Nb. Net charges are in brackets, with any spin. The elements' usual charges are no guide here, so each is taken with its electrons paired at growing charges of both signs, up to one that is too great for it, and beyond 4 only as far as its ions' full charges lead. One that involves only Li keeps its usual charge, though. Unpaired electrons are tried where one of those states has a level for them. A listed state needn't be the defect's stable one anywhere in the gap, and at a high charge may include carriers that the host traps beside it. A defect that rebuilds its bonds in a way that wasn't calculated may cost less, which would make a limit too hopeful. The supercell has 80 atoms, and its images lie 9.9 Å apart. There, at one mean-value k-point, away from Γ, VASP relaxed 163 defect structures with PBEsol, and then, with r²SCAN, each defect's best at each charge that it held. A relaxation stops, often at its first step in the second functional, once it is predicted to gain under 4 meV more in the first or 8 meV in the second, and that gain is counted. One that runs out of steps may have up to 50 meV left. The size correction (after Kumagai and Oba) uses a static permittivity of 8.3 to 18.1 by axis.", "A limit is the Fermi level at which the first of these native defects costs nothing, and says nothing of whether a dopant dissolves or is shallow.", "Aligned by the mean electrostatic potential, HSE06's valence-band top lies 0.32 eV below r²SCAN's, and its conduction-band bottom 0.29 eV above r²SCAN's, whose gap is 1.83 eV with the supercell's settings. HSE06 can make a gap this wide too narrow, and both limits too hopeful. In our tests the limits were up to 0.7 eV too hopeful in main-group oxides and nitrides, and the gaps fell shortest in salts, while those of titanates and a tantalate were about right. The chemical potentials are bounded by the crystal's competing phases, calculated in our DFT code with r²SCAN at 0 K, and by O₂ at 1000 K and 1 bar, with free energies from CODATA and the NIST-JANAF tables. Any lower form of its own formula is ignored.", "The remaining notes are on the crystal's structure and ground state.", "The gap in r²SCAN is typically 20 to 30% too narrow, by our tests."], "values": {"host_band_gap_eV": 2.45, "p_type_limit_above_valence_band_eV": -0.82, "n_type_limit_below_conduction_band_eV": 0.45, "growth_for_these_limits": "the best for each doping"}, "structure": {"cell": {"a": 2.896, "c": 15.904}, "sites": [["Li", "3a", 0, 0, 0], ["Nb", "3a", 0, 0, 0.1717], ["O", "3a", 0, 0, 0.4216], ["O", "3a", 0, 0, 0.5889]], "relaxed_in": "r²SCAN", "starting_structure": "a calculated one from the Alexandria database"}, "ground_state": {"method": "r²SCAN", "program": "our DFT code", "energy_above_hull_meV_per_atom": 26, "magnetic_order": "none"}, "notes_on_the_results": {"notes": ["The formation energies and limits are from single points in our DFT code with r²SCAN, at the same k-point, on the structures that VASP relaxed in that functional. The elements' energies are our DFT code's too, as the chemical potentials are. The structures, the spins and the orbitals that decide which states count are VASP's. So are r²SCAN's own gap and band edges above.", "p-type limit: −0.82 eV, counted from the valence-band top into the gap, and so inside the band. Only with the Fermi level there would Nb on Li (4+) cost nothing. This is in the growth that favours p-type doping most, with chemical potentials, counted from the elements at 0 K, of −1.69 eV for Li, −1.32 eV for Nb and −3.66 eV for O, in equilibrium with solid Li₃NbO₄ from the Materials Project and solid LiNbO₃ from the Materials Project.", "In that growth, with the Fermi level at the valence-band top, the formation energies, in the order in which the donors would pin it, are 3.28 eV for Nb on Li (4+), 2.73 eV for Nb on Li (3+, spin 1/2), 2.51 eV for Li on Nb (2+), 2.74 eV for Nb on Li (2+, spin 1), 6.11 eV for interstitial Nb (4+, spin 1/2), 5.75 eV for interstitial Nb (3+, spin 1), 9.59 eV for Nb on O (5+), 7.82 eV for Nb on O (4+, spin 1/2), 1.99 eV for the Nb vacancy (+), 2.31 eV for Li on Nb (+, spin 1/2), 8.71 eV for Nb on O (3+), 6.10 eV for interstitial Nb (2+, spin 3/2), 3.42 eV for Nb on Li (+, spin 3/2), 3.73 eV for Li on O (+), 7.89 eV for Nb on O (2+, spin 1/2) and 8.07 eV for Nb on O (+). The energy of interstitial Nb (+) isn't given, since its structure may not be the lowest. The energy of interstitial Nb (5+) isn't given, since its structure may not be the lowest. The energy of interstitial Li (+) isn't given, since its structure may not be the lowest. Where a defect costs more at a greater charge, by these energies it never takes that charge with the Fermi level in the gap. Nb on Li (4+) has 6 O at 2.05 to 2.11 Å, where Li had 6 O at 2.08 to 2.18 Å.", "n-type limit: 0.45 eV, counted from the conduction-band bottom into the gap. With the Fermi level there, the Li vacancy (−) costs nothing. This is in the growth that favours n-type doping most, with chemical potentials, counted from the elements at 0 K, of −0.52 eV for Li, 0.00 eV for Nb and −4.90 eV for O, in equilibrium with elemental Nb and solid Li₂O from the Materials Project.", "In that growth, with the Fermi level at the conduction-band bottom, the formation energies, in the order in which the acceptors would pin it, are −0.45 eV for the Li vacancy (−), −1.12 eV for Li on Nb (3−, spin 1/2), −1.30 eV for Li on Nb (4−), −0.42 eV for Li on Nb (2−), −0.62 eV for the Nb vacancy (4−, spin 1/2), −0.30 eV for the Nb vacancy (3−), −0.46 eV for the Nb vacancy (5−), 0.32 eV for the O vacancy (2−), 0.35 eV for the Nb vacancy (2−, spin 1/2), 0.77 eV for the O vacancy (3−, spin 1/2), 1.96 eV for O on Nb (5−), 1.85 eV for O on Nb (4−, spin 1/2), 0.46 eV for the O vacancy (−, spin 1/2), 0.73 eV for Li on Nb (−, spin 1/2), 2.21 eV for O on Nb (3−, spin 1), 3.45 eV for Li on O (3−), 2.49 eV for Li on O (2−, spin 1/2), 4.09 eV for O on Li (3−), 5.48 eV for Nb on Li (4−), 3.26 eV for O on Nb (2−, spin 1/2), 4.99 eV for interstitial O (3−, spin 1/2), 5.05 eV for Nb on Li (3−, spin 1/2), 1.71 eV for the Nb vacancy (−, spin 1), 4.58 eV for Nb on Li (2−, spin 1), 6.97 eV for Nb on O (3−), 2.35 eV for Li on O (−), 4.99 eV for O on Li (2−, spin 1/2), 5.74 eV for Nb on O (2−, spin 3/2), 8.15 eV for interstitial Nb (2−, spin 1/2), 4.53 eV for Nb on Li (−, spin 1/2), 4.81 eV for O on Nb (−), 5.79 eV for interstitial O (−, spin 1/2), 5.98 eV for Nb on O (−) and 6.36 eV for O on Li (−). The energy of interstitial Nb (−) isn't given, since its structure may not be the lowest. The energy of interstitial Nb (3−) isn't given, since its structure may not be the lowest. The energy of interstitial O (2−) isn't given, since its structure may not be the lowest. The energy of interstitial O (4−) isn't given, since its structure may not be the lowest. Where a defect costs more at a greater charge, by these energies it never takes that charge with the Fermi level in the gap. For a lower form of interstitial O (2−) there is only a rough estimate from PBEsol, by which it would pin the Fermi level later. Around the Li vacancy (−), its 6 nearest O (at first 2.08 to 2.18 Å away) move about 0.05 Å outwards.", "The Nb vacancy (3+), the Nb vacancy (2+), the O vacancy (2+), the O vacancy (+), interstitial O (2+), interstitial O (+), Li on Nb (4+), Li on Nb (3+), Li on O (3+), Li on O (2+), Nb on O (7+), Nb on O (6+), O on Li (+) and O on Nb (+) are left out, since each doesn't hold that charge here, and takes electrons from the valence band or from distant atoms. The O vacancy (4−), O on Nb (7−) and O on Nb (6−) are left out, since each doesn't hold that charge here, and gives electrons to the conduction band or to distant atoms. Whether a defect holds a charge was tested only in PBEsol or r²SCAN, so a state that is left out might be held with the Fermi level between r²SCAN's band edge and HSE06's. The p-type limit lies beyond r²SCAN's own band edge, so such a state could pin the Fermi level sooner. A hole or an electron in a wide orbital that is made of a band's own states is taken to move with that band's edge from r²SCAN to HSE06. The formation energies above include that change, which is 0.65 eV for Nb on O (5+), 0.29 eV for the O vacancy (3−, spin 1/2), 0.58 eV for interstitial Nb (3−), 0.58 eV for interstitial Nb (2−, spin 1/2), 0.58 eV for interstitial O (4−), 0.29 eV for interstitial O (3−, spin 1/2), 1.17 eV for Li on O (3−), 0.29 eV for Li on O (2−, spin 1/2), 0.29 eV for Nb on Li (2−, spin 1), 1.17 eV for Nb on Li (4−), 0.87 eV for Nb on Li (3−, spin 1/2) and 0.58 eV for Nb on O (3−). Far inside a band, a charge state that wasn't calculated can form first. So may one that the defect doesn't hold at the band's edge. Such a limit can therefore be too hopeful, by up to about 1 eV.", "The remaining notes are on the crystal's structure and ground state.", "The crystal lies 26 meV per atom above another structure of this formula, a measured one (COD 1008671) in space group P6_3/mmc."]}, "run_times": {"this_property": ["Our DFT code, r²SCAN single point (4 atoms, 256 k-points): 6 s on 4 vCPUs (AMD EPYC).", "Our DFT code, HSE06 single point with band energies (4 atoms, 256 k-points, bands at 2 k-points): 16 s on 16 vCPUs (AMD EPYC).", "Our DFT code, r²SCAN single point with band energies (4 atoms, 500 k-points, bands at 4 k-points): 5 s on 4 vCPUs (AMD EPYC).", "Our DFT code, r²SCAN DFPT Γ-point phonons, permittivity and Born charges with their ground state (4 atoms, 400 k-points, further k-points of its own for the field's response): 21 s on 4 vCPUs (AMD EPYC).", "pydefect, finite-size charge corrections, 235 runs: 2 to 4 s each on 4 vCPUs, summing to 8.5 min.", "Our DFT code, r²SCAN single point, 58 runs (1 k-point): from 20 s (79 atoms, charged cell) to 3.1 min (80 atoms, spin-polarised, charged cell) on 4 vCPUs (Intel Xeon), summing to 48 min.", "Its runs, timed or not, include those on the perfect crystal, and any on an element, but not those behind its hull of competing phases."]}}